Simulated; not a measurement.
{"formula": "Ag5BiSe4", "space_group": "Immm", "property": "Seebeck coefficient against doping and temperature", "of": {"carriers": "electrons"}, "method": {"name": "Boltzmann equation at a constant relaxation time, on r²SCAN's bands with spin–orbit coupling", "program": "The DFT code and BoltzTraP2 26.3.1", "known_error": "In our tests on six undoped semimetals at 300 K, it had the wrong sign in four, and missed the measured coefficients by 9 to 177 μV/K. In our tests on 18 doped crystals with gaps under 1 eV in r²SCAN, it missed 76 measured coefficients by 24 μV/K in the median, and nine in ten by under 100."}, "notes": ["BoltzTraP2 interpolated the bands from 551 k-points that symmetry leaves distinct, and misses further points near the edges by about 1 meV.", "The undoped values hang on the gap, and the coefficient above all on the assumption that electrons and holes have the same relaxation time.", "Each mass is that of one parabolic band with as many electrons and the same conductivity or Seebeck coefficient. Those are of the electrons alone, and count the undoped crystal's own among them.", "While one sign of carrier conducts, the coefficient depends on how the relaxation time changes with energy, and not on its length. The second set of values has scattering in proportion to the density of states, which in doped crystals missed measurements by more, nearly always falling short, and sometimes had the wrong sign.", "Doping only moves the Fermi level in the static crystal's bands, which is crude at 10²¹ per cm³. Phonon drag and polarons are left out, and whether the crystal can be so doped or so heated isn't calculated.", "The remaining notes are on the crystal's structure and ground state.", "The ground state's two gaps alone don't show whether spin–orbit coupling has inverted the bands.", "r²SCAN puts Cu's and Ag's filled d levels too high, so such a compound's gap is typically 0.6 to 1.1 eV too narrow, and can close.", "With spin–orbit coupling a gap in r²SCAN is usually too narrow, unless the bands are inverted, so it needn't be nearer the real one than the gap without."], "caution": "Some of these results are doubtful; see the notes after them.", "structure": {"cell": {"a": 4.201, "b": 7.877, "c": 14.609}, "sites": [["Ag", "2a", 0, 0, 0], ["Ag", "8l", 0, 0.2338, 0.3161], ["Bi", "2d", 0.5, 0, 0.5], ["Se", "4h", 0, 0.2701, 0.5], ["Se", "4j", 0.5, 0, 0.2974]], "relaxed_in": "r²SCAN", "starting_structure": "a calculated one from the Alexandria database"}, "values": {"net_doping_per_cm3": [1e+18, 1e+19, 1e+20, 1e+21], "seebeck_coefficient_microvolt_per_K": {"300 K": [-36, -156, -87, -41], "600 K": [-9, -35, -136, -70], "900 K": [-20, -30, -105, -89]}, "seebeck_coefficient_with_scattering_by_density_of_states_microvolt_per_K": {"300 K": [-146, -194, -70, -13], "600 K": [-94, -104, -94, -14], "900 K": [-65, -68, -79, -22]}, "seebeck_coefficient_by_axis_microvolt_per_K": {"a": {"300 K": [-1, -138, -88, -35], "600 K": [10, -16, -126, -59], "900 K": [-2, -11, -85, -76]}, "b": {"300 K": [-134, -196, -84, -48], "600 K": [-53, -77, -148, -82], "900 K": [-53, -63, -134, -105]}, "c": {"300 K": [305, 184, -359, -54], "600 K": [-42, -92, -319, -87], "900 K": [-114, -129, -225, -109]}}, "conductivity_over_relaxation_time_1e18_per_ohm_m_s": {"300 K": [0.96, 1.3, 8.6, 66], "600 K": [4.9, 5.0, 9.1, 61], "900 K": [11, 11, 13, 56]}, "conductivity_over_relaxation_time_by_axis_1e18_per_ohm_m_s": {"a": {"300 K": [2.1, 2.7, 17, 110], "600 K": [10, 10, 18, 100], "900 K": [21, 21, 24, 93]}, "b": {"300 K": [0.79, 1.3, 8.5, 74], "600 K": [4.2, 4.4, 8.9, 70], "900 K": [9.8, 10, 13, 66]}, "c": {"300 K": [0.018, 0.011, 0.067, 12], "600 K": [0.18, 0.18, 0.42, 11], "900 K": [0.74, 0.75, 1.1, 9.5]}}, "undoped_seebeck_coefficient_microvolt_per_K": {"300 K": -15, "600 K": -6, "900 K": -19}, "undoped_seebeck_coefficient_with_scattering_by_density_of_states_microvolt_per_K": {"300 K": -131, "600 K": -93, "900 K": -64}, "undoped_seebeck_coefficient_by_axis_microvolt_per_K": {"a": {"300 K": 20, "600 K": 13, "900 K": -1}, "b": {"300 K": -118, "600 K": -50, "900 K": -52}, "c": {"300 K": 308, "600 K": -37, "900 K": -113}}, "undoped_conductivity_over_relaxation_time_1e18_per_ohm_m_s": {"300 K": 0.95, "600 K": 4.9, "900 K": 11}, "undoped_conductivity_over_relaxation_time_by_axis_1e18_per_ohm_m_s": {"a": {"300 K": 2.1, "600 K": 10, "900 K": 21}, "b": {"300 K": 0.77, "600 K": 4.2, "900 K": 9.8}, "c": {"300 K": 0.019, "600 K": 0.18, "900 K": 0.74}}, "undoped_carriers_of_each_sign_per_cm3": {"300 K": 6e+18, "600 K": 3.3e+19, "900 K": 8.2e+19}, "fermi_level_above_the_conduction_band_bottom_eV": {"300 K": [-0.04, -0.02, 0.08, 0.33], "600 K": [-0.02, -0.02, 0.06, 0.31], "900 K": [-0.01, -0.01, 0.04, 0.3]}, "conductivity_mass_in_electron_masses": {"300 K": [0.31, 0.31, 0.33, 0.43], "600 K": [0.34, 0.34, 0.35, 0.46], "900 K": [0.38, 0.38, 0.39, 0.5]}, "seebeck_mass_in_electron_masses": {"300 K": [0.81, 0.8, 0.66, 1.4], "600 K": [0.77, 0.77, 0.8, 1.2], "900 K": [0.9, 0.9, 0.93, 1.1]}, "highest_power_factor_over_relaxation_time_1e10_W_per_m_K2_s": {"300 K": 14, "600 K": 36, "900 K": 51}, "doping_at_that_power_factor_per_cm3": {"300 K": 6e+20, "600 K": 6e+20, "900 K": 6e+20}, "seebeck_coefficient_at_that_power_factor_microvolt_per_K": {"300 K": -55, "600 K": -95, "900 K": -116}, "with_a_coefficient_of_at_least_100_microvolt_per_K": {"highest_power_factor_over_relaxation_time_1e10_W_per_m_K2_s": {"300 K": 7.8, "600 K": 35}, "doping_at_that_power_factor_per_cm3": {"300 K": 5e+19, "600 K": 5e+20}, "seebeck_coefficient_at_that_power_factor_microvolt_per_K": {"300 K": -137, "600 K": -100}}, "gap_of_these_bands_eV": 0.09}, "ground_state": {"method": "r²SCAN", "program": "dft", "energy_above_hull_meV_per_atom": 65, "magnetic_order": "none"}, "notes_on_the_results": {"notes": ["The undoped crystal's own electrons and holes change the coefficient by 10 μV/K or more up to 10¹⁹ per cm³ at 300 K, up to 10²⁰ at 600 K and up to 10²⁰ at 900 K, and the second set's often at heavier doping and lower temperature too. Those values hang on the gap, and on giving electrons and holes the same relaxation time. r²SCAN usually makes a gap too narrow. HSE06 gives these bands a gap of 0.43 eV.", "The bands have a gap of 0.09 eV, against a gap of 0.23 eV without spin–orbit coupling. A narrow gap or an overlap can change much with the method, and these results with it.", "Within 0.3 eV of their bottom, the conduction bands have minima at the zone-boundary point k = (0, 0.5, 0.5) (one valley), at a point near k = (0, 0, 0.35) (2 valleys, 0.14 eV higher), at a point near k = (0.2, 0, 0.57) (4 valleys, 0.19 eV higher) and at the zone-boundary point k = (0.5, 0.5, 0.5) (2 valleys, 0.20 eV higher). Here k is in the reciprocal axes of the conventional cell. Valleys with a barrier of under 15 meV between them count as one.", "The values without an axis are for grains of all orientations side by side. It can conduct under 5% as well along c as it does at best, so the coefficient there is of little use, and a few carriers of the other sign can set it.", "The highest power factor is sought among the dopings of 10¹⁷ to 10²¹ per cm³ that give the coefficient the carriers' own sign, and leave the Fermi level within 0.5 eV of the gap. At 300 and 600 K its coefficient is under 100 μV/K in size, so the carriers' own conduction of heat would leave a poor thermoelectric."]}, "run_times": {"this_property": ["r²SCAN+SOC single point with band energies, 5 runs (10 atoms, 80 k-points): from 1.9 min (bands at 141 k-points) to 4.7 min (bands at 126 k-points) on 16 vCPUs, summing to 15 min.", "BoltzTraP2, band interpolation and Boltzmann transport (10 atoms, 7 bands, 551 irreducible k-points): 17 s on 4 vCPUs (AMD EPYC).", "BoltzTraP2, band interpolation and search for valleys (10 atoms, 7 bands, 551 irreducible k-points): 14 s on 4 vCPUs (AMD EPYC).", "Together these used 4.0 vCPU-hours."]}}